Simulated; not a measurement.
{"formula": "HgZnS2", "space_group": "P-4m2", "property": "second-order optical susceptibility", "method": {"name": "r²SCAN perturbation theory to third order, for the electrons at low frequency with the ions held", "program": "The DFT code, with our own scripts for the figures over directions", "known_error": "In our tests on CdTe, ZnGeP₂, GaAs and ZnO, whose gaps in r²SCAN are under 1.5 eV, the largest entries were 1.2, 1.2, 1.35 and 3.2 times those measured with infrared light (ZnO's by Zu et al., arXiv:2304.14532), and a smaller entry was far rougher."}, "notes": ["The response has local fields but no excitons, and keeps r²SCAN's own gap, which is about 0.9 eV on its k-mesh, though a mesh can miss the band edges.", "d is half of χ⁽²⁾, in Voigt's notation with x, y and z along a, b and c. Symmetry, and Kleinman's at low frequency, gives the entries that aren't listed, and all change sign in the inverted crystal.", "A powder's d is Kurtz and Perry's root mean square over orientations, which ignores phase matching. The largest d is a size, without its sign.", "Miller's ratio is the powder's d over the cube of the mean linear susceptibility.", "A direction in square brackets is a lattice vector's.", "The tests that give the known error had no compound of Hg.", "The values leave out spin–orbit coupling."], "caution": "The crystal's structure or ground state is in some doubt; see the notes after the results.", "values": {"powder_d_pm_per_V": 32.6, "largest_d_with_pump_and_harmonic_polarised_alike_pm_per_V": 44.5, "light_polarised_for_that_d": "along [201]", "d_pm_per_V": {"d31": -38.5}, "refractive_indices_for_light_polarised": {"across c": 2.661, "along c": 2.667}, "miller_ratio_pm_per_V": 0.144}, "structure": {"cell": {"a": 3.963, "c": 5.744}, "sites": [["Hg", "1a", 0, 0, 0], ["Zn", "1c", 0.5, 0.5, 0.5], ["S", "2g", 0, 0.5, 0.28]], "relaxed_in": "r²SCAN", "starting_structure": "a calculated one from the Open Quantum Materials Database"}, "ground_state": {"method": "r²SCAN", "program": "dft", "energy_above_hull_meV_per_atom": 34, "magnetic_order": "none"}, "notes_on_the_results": {"notes": ["The remaining notes are on the crystal's structure and ground state.", "Learned potentials relaxed some other structures of this formula and put them higher, and DFT didn't calculate them, so one may still be lower.", "Without spin–orbit coupling, a narrow gap in r²SCAN of a compound of Sb, Te, Hg or Tl can be too wide as well as too narrow."]}, "run_times": {"this_property": ["r²SCAN DFPT Raman tensors and χ⁽²⁾ with their ground state (4 atoms, 144 k-points, 1,960-point k-mesh for the density and further k-points of its own for the field's response): 2.8 min on 16 vCPUs (AMD EPYC)."]}}